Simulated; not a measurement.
{"formula": "FeNi2", "space_group": "C2/m", "property": "relaxed structure and formation energy", "method": {"name": "r²SCAN", "program": "dft", "known_error": "On magnetic metals in our tests, it missed measured formation enthalpies by 0.08 eV per atom and volumes by 2% on average. Its competing phases and elements may have used any of our builds. Put on one zero, their energies agreed within 0.13 meV per atom in nine of ten, but about one magnetic run in fifty ended in another state."}, "notes": ["A learned potential took the relaxation's first steps, and DFT finished it. No distortion of lower symmetry was looked for, except any that an order of spins or orbitals brings, so the crystal may be unstable against one.", "The hull is built from a list of measured and predicted phases of these elements, in the same method. Most of those were relaxed by a learned potential and then loosely by DFT, which in a few left the potential's cell as it was.", "In our tests the cohesive energies of 22 transition metals missed by 0.4 eV per atom on average, and a compound carries its elements' errors in proportion.", "The states at the Fermi level are averaged over about 0.1 eV.", "A label such as Ni1 counts that element's sites, in the structure's order.", "The formation energy is relative to ferromagnetic bcc Fe and ferromagnetic fcc Ni.", "r²SCAN puts the magnetic metals Cr, Fe and Co too low in energy beside many of their compounds, so one that has been made can seem unstable, most of all where that element is among its competing phases. In our tests, the formation energies of CoSb, Co₂P, Zr₂Co, HfCo₂, FeGe, FeSi and Cr₃Si lay about 0.1 to 0.2 eV per atom above measured ones, but those of Pt's alloys with Cr or Fe (CrPt₃, FePt, FePt₃ and Fe₃Pt) lay about as far below.", "r²SCAN can give a metal moments that are too large, or that the real one lacks, and can choose the wrong order."], "values": {"formation_energy_eV_per_atom": -0.06, "energy_above_hull_meV_per_atom": 62, "cohesive_energy_eV_per_atom": 4.72, "band_gap_eV": 0.0, "states_at_fermi_level_per_eV_per_atom": 0.73, "unenhanced_sommerfeld_coefficient_mJ_per_K2_per_mol_of_atoms": 1.71, "density_g_per_cm3": 8.72, "volume_Å3_per_atom": 10.99, "magnetic_order": "ferromagnetic", "kind_of_order_is_decided_in_this_method": true, "net_moment_μB_per_formula_unit": 4.34, "dimensions_of_bonding": 3, "is_polar": false, "nearest_neighbours_Å": {"Fe–Ni": 2.44, "Ni–Ni": 2.49}, "neighbours": {"Fe": "9 Ni at 2.44 to 2.53 Å and 3 Fe (1 at 2.51 and 2 at 2.57 Å) [cuboctahedron]", "Ni1": "4 Fe (2 at 2.44, 1 at 2.47 and 1 at 2.53 Å) and 8 Ni at 2.49 to 2.53 Å [cuboctahedron]", "Ni2": "7 Ni (4 at 2.49, 2 at 2.50 and 1 at 2.52 Å) and 5 Fe (2 at 2.49 and 3 at 2.50 Å) [cuboctahedron]"}, "lowest_mixture_of_other_formulas": [{"formula": "FeNi3", "space_group": "Pm-3m", "share_of_atoms": 0.667, "formation_energy_eV_per_atom": -0.13, "structure_is_from": "the Materials Project"}, {"formula": "FeNi", "space_group": "P4/mmm", "share_of_atoms": 0.333, "formation_energy_eV_per_atom": -0.105, "structure_is_from": "the Materials Project"}], "energy_above_that_mixture_meV_per_atom": 62}, "measured": ["Measured on FeNi2 (awaruite, Pm-3m): density 8.1 g/cm³ (natural mineral, specific gravity, minor Co, S and SiO2).", "Measured on FeNi2 (alloy, Fm-3m): saturation moment per atom 1.444 μB (2 K, SQUID)."], "structure": {"cell": {"a": 8.005, "b": 3.504, "c": 5.002, "beta": 109.93}, "sites": [["Fe", "4i", 0.1669, 0, 0.0943], ["Ni", "4i", 0.1666, 0, 0.5876], ["Ni", "4i", 0.4984, 0, 0.2494]], "relaxed_in": "r²SCAN", "before_relaxation": {"source": "a calculated one from the Alexandria database", "space_group": "C2/m", "cell": {"a": 7.973, "b": 3.545, "c": 5.027, "beta": 108.88}, "sites": [["Fe", "4i", 0.1672, 0, 0.0931], ["Ni", "4i", 0.1666, 0, 0.5878], ["Ni", "4i", 0.4983, 0, 0.2477]]}}, "notes_on_the_results": {"notes": ["Another structure of this formula, one from Alexandria in space group I4_1/amd, lies 46 meV per atom below the crystal. That structure has a formation energy of −0.106 eV per atom and 10.9 Å³ per atom, and is listed with 12 atoms in its primitive cell. On its own mesh of k-points, that structure's gap is zero in r²SCAN."]}, "run_times": {"relaxation_and_ground_state": ["The learned potential PET-OMat, first guess at the structure, which DFT may not use (6 atoms): 8 s on 4 vCPUs (Intel Xeon).", "r²SCAN single point, 7 runs (6 atoms): from 8 s (135 k-points, spin-polarised) to 26 s (672 k-points, spin-polarised, light settings) on 4 vCPUs (AMD EPYC), summing to 2.2 min.", "r²SCAN single point, 13 runs (spin-polarised): from 10 s to 33 s (both of those: 12 atoms, 336 k-points, light settings) on 16 vCPUs, summing to 3.7 min.", "r²SCAN relaxation, 4 runs (spin-polarised): from 15 s (6 atoms, 576 k-points, 6 steps) to 37 s (12 atoms, 315 k-points, 7 steps) on 16 vCPUs (AMD EPYC), summing to 1.8 min.", "r²SCAN single point with band energies, 2 runs (6 atoms, 1,470 k-points, bands at 430 k-points, spin-polarised): 22 to 25 s each on 16 vCPUs (AMD EPYC).", "Together these used 1.8 vCPU-hours."]}}